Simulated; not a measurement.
{"formula": "InVO4", "space_group": "Cmcm", "property": "the elastic constants, and the bulk, shear and Young's moduli", "method": {"name": "small strains, starting from the crystal as relaxed in PBEsol", "program": "our DFT code", "run_in": "PBEsol", "as_run": ["Our DFT code strained the relaxed crystal, in PBEsol."], "by_quantity": ["bulk modulus: PBEsol, Hill's mean"], "in_general": "The cell is strained slightly along each independent direction, its atoms are relaxed, and the elastic constants are read from the stresses, in the ground state's own method and magnetic order. The moduli are Hill's means for a dense polycrystal at 0 K. They say how a perfect crystal gives at first, and nothing of when it yields or breaks. Our DFT code, VASP or ABINIT gives the forces and stresses, and our own scripts fit the constants to them. Outside our DFT code they also relax the atoms, and they correct VASP's stress for its cutoff."}, "notes": ["Our DFT code strained the relaxed crystal, in PBEsol."], "structure": {"cell": {"a": 5.736, "b": 8.55, "c": 6.642}, "sites": [["In", "4a", 0, 0, 0], ["V", "4c", 0, 0.359, 0.25], ["O", "8f", 0, 0.2472, 0.0459], ["O", "8g", 0.2431, 0.9745, 0.25]], "relaxed_in": "PBEsol", "starting_structure": "a measured one from the Crystallography Open Database"}, "values": {"bulk_modulus_in_GPa": 82, "shear_modulus_in_GPa": 42, "Young's_modulus_in_GPa": 108}, "notes_on_the_results": {"notes": ["Elastic constants in GPa (atoms relaxed under strains of about 1%, x along a and y in the plane of a and b): C₁₁ = 201, C₁₂ = 64.5, C₁₃ = 73.2, C₂₂ = 98.7, C₂₃ = 37.7, C₃₃ = 142, C₄₄ = 44.5, C₅₅ = 47.5, C₆₆ = 34.3.", "A polycrystal, by Hill's mean: bulk modulus 81.9 GPa, shear modulus 42.0 GPa, Young's modulus 108 GPa, Poisson's ratio 0.28."]}, "run_times": {"this_calculation": ["Our DFT code, PBEsol relaxation in a fixed cell for the elastic constants, 6 runs (12 atoms, 128 k-points): from 7 s (5 steps) to 17 s (6 steps) on 16 vCPUs, summing to 78 s.", "Our DFT code, PBEsol relaxation in a fixed cell for the elastic constants (12 atoms, 128 k-points, 1 step): 13 s on 4 vCPUs (Intel Xeon).", "Together these used 22 vCPU-minutes."]}}